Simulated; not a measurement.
{"formula": "Ag4(SO4)Te", "space_group": "P2_13", "property": "infrared spectrum", "method": {"name": "r²SCAN, from the harmonic vibrations at Γ and the Born charges", "program": "dft", "known_error": "In our tests of r²SCAN on 200 measured infrared and Raman lines of 41 crystals, half of the frequencies were within 1.6% and nine in ten within 7%, soft ones worst, but no intensity was compared with a measurement."}, "notes": ["By symmetry, the optical modes are 10A + 10E, seen in Raman spectra alone; and 29T, seen in both Raman and infrared spectra.", "Only a few kinds of bond are examined in naming a mode's motion, so it may also stretch others.", "The lines are at their harmonic, transverse frequencies. Stability away from Γ wasn't calculated. Intensities are areas, averaged over directions and for a mole of the formula as it's written. A relative one has the largest as 100, and is null where symmetry forbids the line. Only the main shares of the kinetic energy are given.", "The values leave out spin–orbit coupling.", "The remaining notes are on the crystal's structure and ground state.", "r²SCAN puts Cu's and Ag's filled d levels too high, so such a compound's gap is typically 0.8 to 1.5 eV too narrow, and can close."], "caution": "Some of these results are doubtful; see the notes after them.", "structure": {"cell": {"a": 8.741}, "sites": [["Ag", "4a", -0.0093, -0.0093, -0.0093], ["Ag", "12b", 0.0256, 0.0976, 0.2919], ["Te", "4a", 0.6791, 0.6791, 0.6791], ["S", "4a", 0.3737, 0.3737, 0.3737], ["O", "4a", 0.2769, 0.2769, 0.2769], ["O", "12b", 0.0395, 0.5127, 0.7799]], "relaxed_in": "r²SCAN", "starting_structure": "a calculated one from the Materials Project"}, "values": {"infrared_active_lines": 29, "strongest_line_cm-1": 1020, "its_intensity_km_per_mol": 1612, "total_intensity_km_per_mol": 5163, "highest_polar_longitudinal_frequency_cm-1": 1139, "lines": [{"frequency_cm-1": 29, "symmetry": "T", "relative_intensity": 0, "raman_active": true, "kinetic_energy": "Ag 91%"}, {"frequency_cm-1": 33, "symmetry": "E", "relative_intensity": null, "raman_active": true, "kinetic_energy": "Ag 88%"}, {"frequency_cm-1": 40, "symmetry": "A", "relative_intensity": null, "raman_active": true, "kinetic_energy": "Ag 78%"}, {"frequency_cm-1": 41, "symmetry": "T", "relative_intensity": 0, "raman_active": true, "kinetic_energy": "Ag 97%"}, {"frequency_cm-1": 43, "symmetry": "A", "relative_intensity": null, "raman_active": true, "kinetic_energy": "Ag 64%, Te 34%"}, {"frequency_cm-1": 46, "symmetry": "E", "relative_intensity": null, "raman_active": true, "kinetic_energy": "Ag 86%"}, {"frequency_cm-1": 46, "symmetry": "T", "relative_intensity": 0, "raman_active": true, "kinetic_energy": "Ag 76%"}, {"frequency_cm-1": 51, "symmetry": "T", "relative_intensity": 0, "raman_active": true, "kinetic_energy": "Ag 79%"}, {"frequency_cm-1": 57, "symmetry": "T", "relative_intensity": 0, "raman_active": true, "kinetic_energy": "Ag 78%, Te 16%"}, {"frequency_cm-1": 63, "symmetry": "E", "relative_intensity": null, "raman_active": true, "kinetic_energy": "Ag 55%, Te 37%"}, {"frequency_cm-1": 73, "symmetry": "A", "relative_intensity": null, "raman_active": true, "kinetic_energy": "Ag 81%"}, {"frequency_cm-1": 77, "symmetry": "T", "relative_intensity": 0, "raman_active": true, "kinetic_energy": "Ag 59%, Te 38%"}, {"frequency_cm-1": 81, "symmetry": "T", "relative_intensity": 6, "raman_active": true, "kinetic_energy": "Ag 50%, O 39%"}, {"frequency_cm-1": 85, "symmetry": "E", "relative_intensity": null, "raman_active": true, "kinetic_energy": "Ag 54%, O 35%"}, {"frequency_cm-1": 87, "symmetry": "T", "relative_intensity": 1, "raman_active": true, "kinetic_energy": "Ag 60%, O 34%"}, {"frequency_cm-1": 93, "symmetry": "T", "relative_intensity": 0, "raman_active": true, "kinetic_energy": "Ag 66%, O 29%"}, {"frequency_cm-1": 98, "symmetry": "T", "relative_intensity": 2, "raman_active": true, "kinetic_energy": "O 47%, Ag 39%"}, {"frequency_cm-1": 107, "symmetry": "T", "relative_intensity": 0, "raman_active": true, "kinetic_energy": "Ag 80%"}, {"frequency_cm-1": 110, "symmetry": "A", "relative_intensity": null, "raman_active": true, "kinetic_energy": "O 81%, Ag 18%", "motion": "turns SO₄ groups"}, {"frequency_cm-1": 118, "symmetry": "T", "relative_intensity": 2, "raman_active": true, "kinetic_energy": "Ag 53%, O 34%"}, {"frequency_cm-1": 120, "symmetry": "T", "relative_intensity": 3, "raman_active": true, "kinetic_energy": "Te 67%, Ag 23%"}, {"frequency_cm-1": 122, "symmetry": "E", "relative_intensity": null, "raman_active": true, "kinetic_energy": "Ag 59%, O 31%"}, {"frequency_cm-1": 122, "symmetry": "T", "relative_intensity": 6, "raman_active": true, "kinetic_energy": "Ag 57%, O 32%"}, {"frequency_cm-1": 142, "symmetry": "A", "relative_intensity": null, "raman_active": true, "kinetic_energy": "Ag 68%"}, {"frequency_cm-1": 145, "symmetry": "T", "relative_intensity": 2, "raman_active": true, "kinetic_energy": "Ag 70%"}, {"frequency_cm-1": 149, "symmetry": "T", "relative_intensity": 3, "raman_active": true, "kinetic_energy": "Ag 43%, Te 42%"}, {"frequency_cm-1": 151, "symmetry": "A", "relative_intensity": null, "raman_active": true, "kinetic_energy": "Ag 45%, Te 38%"}, {"frequency_cm-1": 151, "symmetry": "E", "relative_intensity": null, "raman_active": true, "kinetic_energy": "Te 45%, Ag 44%"}, {"frequency_cm-1": 163, "symmetry": "T", "relative_intensity": 1, "raman_active": true, "kinetic_energy": "Ag 49%, Te 39%"}, {"frequency_cm-1": 174, "symmetry": "T", "relative_intensity": 5, "raman_active": true, "kinetic_energy": "O 67%, Ag 17%", "motion": "stretches Ag–O"}, {"frequency_cm-1": 175, "symmetry": "E", "relative_intensity": null, "raman_active": true, "kinetic_energy": "O 74%", "motion": "turns SO₄ groups"}, {"frequency_cm-1": 180, "symmetry": "T", "relative_intensity": 6, "raman_active": true, "kinetic_energy": "O 53%, Ag 27%, S 18%", "motion": "stretches Ag–O"}, {"frequency_cm-1": 189, "symmetry": "A", "relative_intensity": null, "raman_active": true, "kinetic_energy": "Ag 46%, O 42%", "motion": "stretches Ag–O"}, {"frequency_cm-1": 195, "symmetry": "T", "relative_intensity": 1, "raman_active": true, "kinetic_energy": "O 73%, Ag 18%", "motion": "turns SO₄ groups"}, {"frequency_cm-1": 438, "symmetry": "E", "relative_intensity": null, "raman_active": true, "kinetic_energy": "O 99%", "motion": "bends SO₄ groups"}, {"frequency_cm-1": 438, "symmetry": "T", "relative_intensity": 0, "raman_active": true, "kinetic_energy": "O 99%", "motion": "bends SO₄ groups"}, {"frequency_cm-1": 441, "symmetry": "T", "relative_intensity": 0, "raman_active": true, "kinetic_energy": "O 99%", "motion": "bends SO₄ groups"}, {"frequency_cm-1": 578, "symmetry": "T", "relative_intensity": 15, "raman_active": true, "kinetic_energy": "O 76%, S 24%", "motion": "bends SO₄ groups"}, {"frequency_cm-1": 579, "symmetry": "E", "relative_intensity": null, "raman_active": true, "kinetic_energy": "O 77%, S 23%", "motion": "bends SO₄ groups"}, {"frequency_cm-1": 580, "symmetry": "T", "relative_intensity": 0, "raman_active": true, "kinetic_energy": "O 77%, S 23%", "motion": "bends SO₄ groups"}, {"frequency_cm-1": 612, "symmetry": "T", "relative_intensity": 11, "raman_active": true, "kinetic_energy": "O 78%, S 22%", "motion": "bends SO₄ groups"}, {"frequency_cm-1": 613, "symmetry": "A", "relative_intensity": null, "raman_active": true, "kinetic_energy": "O 77%, S 23%", "motion": "bends SO₄ groups"}, {"frequency_cm-1": 954, "symmetry": "T", "relative_intensity": 2, "raman_active": true, "kinetic_energy": "O 99%", "motion": "stretches S–O symmetrically"}, {"frequency_cm-1": 956, "symmetry": "A", "relative_intensity": null, "raman_active": true, "kinetic_energy": "O 99%", "motion": "stretches S–O symmetrically"}, {"frequency_cm-1": 1020, "symmetry": "T", "relative_intensity": 100, "raman_active": true, "kinetic_energy": "O 56%, S 44%", "motion": "stretches S–O antisymmetrically"}, {"frequency_cm-1": 1020, "symmetry": "E", "relative_intensity": null, "raman_active": true, "kinetic_energy": "O 56%, S 44%", "motion": "stretches S–O antisymmetrically"}, {"frequency_cm-1": 1043, "symmetry": "T", "relative_intensity": 62, "raman_active": true, "kinetic_energy": "O 56%, S 44%", "motion": "stretches S–O antisymmetrically"}, {"frequency_cm-1": 1120, "symmetry": "A", "relative_intensity": null, "raman_active": true, "kinetic_energy": "O 56%, S 44%", "motion": "stretches S–O antisymmetrically"}, {"frequency_cm-1": 1127, "symmetry": "T", "relative_intensity": 88, "raman_active": true, "kinetic_energy": "O 56%, S 44%", "motion": "stretches S–O antisymmetrically"}]}, "ground_state": {"method": "r²SCAN", "program": "dft", "energy_above_hull_meV_per_atom": 0, "magnetic_order": "none"}, "notes_on_the_results": {"notes": ["The second strongest line, at 1127 cm⁻¹, is 88% as strong as the strongest, so a small error could make them change places.", "The Born charges, as means over directions and each element's atoms, are 1.10 for Ag, −0.74 for Te, 4.13 for S and −1.95 for O. A line's dipole needn't follow from the mean Born charges, since their principal values run from 0.67 to 1.63 for Ag, from −1.07 to −0.06 for Te and from −3.53 to −1.06 for O. A flat surface's strongest phonon polariton, at which the permittivity is −1, lies at 1138 cm⁻¹.", "The remaining notes are on the crystal's structure and ground state.", "The crystal's relaxation moved far from the starting structure."]}, "run_times": {"this_property": ["r²SCAN DFPT Γ-point phonons, permittivity and Born charges with their ground state (40 atoms, 32 k-points, further k-points of its own for the field's response): 13 s on one H100 GPU."]}}